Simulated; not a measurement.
{"formula": "C9H6N12S4Zn4", "space_group": "R3m", "property": "lattice thermal conductivity", "of": {"temperature_K": 300}, "method": {"name": "the phonons' Boltzmann equation with three-phonon, four-phonon and isotope scattering, and wave-like tunnelling between branches, on forces from r²SCAN+rVV10", "program": "The DFT code, phono3py 4.13 and FourPhonon 1.3, with our own scripts for the force constants", "known_error": "In our tests near 300 K, some in PBEsol, crystals that were too anharmonic for this method or had imaginary modes came out at 0.3 to 4 times the measured value."}, "notes": ["An element's sites are numbered in the order in which the structure lists them.", "Wavevectors q are in the reciprocal axes of the conventional cell.", "The remaining notes are on the crystal's structure and ground state.", "The gap in r²SCAN+rVV10 is typically 20 to 30% too narrow, by our tests."], "caution": "Some of these results are doubtful; see the notes after them.", "values": {"conductivity_W_per_m_K": null}, "structure": {"cell": {"a": 13.964, "c": 8.089}, "sites": [["Zn", "3a", 0, 0, 0], ["Zn", "9b", 0.0812, 0.9188, 0.4363], ["C", "9b", 0.1228, 0.8772, 0.8883], ["C", "18c", 0.1113, 0.3744, 0.2948], ["N", "9b", 0.0763, 0.9237, 0.9304], ["N", "9b", 0.1561, 0.8439, 0.3381], ["N", "18c", 0.1856, 0.4692, 0.2292], ["H", "18c", 0.0257, 0.3508, 0.3121], ["S", "3a", 0, 0, 0.2904], ["S", "9b", 0.1862, 0.8138, 0.8251]], "relaxed_in": "r²SCAN+rVV10", "starting_structure": "a measured one from the Crystallography Open Database"}, "ground_state": {"method": "r²SCAN+rVV10", "program": "dft", "energy_above_hull_meV_per_atom": 216, "magnetic_order": "none"}, "notes_on_the_results": {"notes": ["The conductivity isn't settled, since the calculation gives its phonons a mean width of 26.0% of their frequencies, counting none as over 100%, which is too wide for the method, whose limit is 8%. That width may be the method's error, since the crystal has stiff bonds, with phonons up to 3250 cm⁻¹, and where such bonds swing, as in a molecular ion, this method can overstate four-phonon scattering. Without four-phonon scattering, whose calculated rates are unsure once they are so high, the mean width would be 3.6%. The fitted force constants give no imaginary phonon.", "The solution itself came to 1.05 W/(m K), as a mean over directions. That and the figures below may be far off, and count as no values. In our tests, crystals that were too anharmonic mostly came out at 0.4 to 0.9 times their measured conductivities, but CuI at 4 times. The force constants were fitted to the forces in 48 randomly displaced supercells, with Born charges found by perturbation theory with r²SCAN.", "By direction, the solution came to 1.39 W/(m K) in the plane of a and b, and 0.36 along c.", "The heat capacity is 1.71 MJ/(m³ K). In displacements as large as classical thermal motion's, the cubic forces are 13% of the harmonic ones. The strongest bonds set that figure, which says little of a loosely held atom. Over all the modes, most of which carry little heat, the phonons' widths are on average 26.0% of their frequencies, and would be 3.6% without four-phonon scattering. Four-phonon collisions make 68% of the scattering of those that carry the heat.", "Half of the heat is carried by phonons below 52 cm⁻¹, and nine tenths below 274, in a spectrum that reaches 3250 and whose widest gap runs from 2170 to 3243. Half is carried by free paths of over 0.98 nm, in modes that hold 2.4% of the heat capacity. Half is carried by phonons that are faster than 1.7 km/s, and half by those that live longer than 0.71 ps. These medians follow whichever modes still carry the heat, so more scattering can raise them. Those figures are of the mean over directions. In the worst one, half of the heat is carried by modes that hold 0.98% of the heat capacity, and the carriers' velocities have a median component that way of 0.90 km/s, and their lifetimes a median of 0.83 ps. In the best, those are 1.1%, 1.5 km/s and 0.69 ps.", "By frequency, in steps of 50 cm⁻¹ from zero, the shares of the heat are 48, 17, 8, 5, 8, 8 and 4%, with 2% above 350. By branch, counted from the lowest at each wavevector, the first 6 carry 19, 11, 5, 12, 13 and 1%, and the other 99 together 39%.", "These are the 8 modes with the largest shares of the heat on this mesh of 135 wavevectors, each with its number of equivalent wavevectors, its frequency, speed and lifetime, and their joint share: branch 1 at q = (0, 1/3, 1/5), ×6, 24 cm⁻¹, 2.3 km/s, 3.2 ps, 8.6%; branch 5 at q = (0, 0, 1/5), ×2, 27 cm⁻¹, 3.1 km/s, 3.0 ps, 6.0%; branch 4 at q = (1/3, 0, 0), ×6, 34 cm⁻¹, 2.6 km/s, 1.7 ps, 4.3%; branch 5 at q = (1/3, 0, 1/5), ×6, 61 cm⁻¹, 3.7 km/s, 0.55 ps, 4.0%; branch 1 at q = (0, 1/3, 2/5), ×6, 26 cm⁻¹, 2.3 km/s, 1.8 ps, 4.0%; branch 2 at q = (1/3, 0, 0), ×6, 19 cm⁻¹, 2.2 km/s, 0.85 ps, 2.6%; branch 1 at q = (1/3, 0, 0), ×6, 18 cm⁻¹, 2.2 km/s, 0.71 ps, 2.2%; branch 2 at q = (2/3, 0, 1/5), ×6, 37 cm⁻¹, 1.9 km/s, 1.4 ps, 2.1%. The modes nearest Γ also stand for the longer waves that the mesh misses, so their shares, and those of the lowest frequencies, depend on the mesh. The four-phonon rates are sampled at random, so the lifetime and share of a mode that is scattered mostly that way can be far off.", "It would be 73% higher without four-phonon scattering, the same with one isotope of each element, and the same by relaxation times. Tunnelling between modes gives 89% of it, or 0.93 W/(m K), which is left out of the shares of the heat above. In grains of 100 nm, whose walls scatter every phonon, it is 1.05 W/(m K), or 100% as much. That includes 0.93 W/(m K) of tunnelling, which was calculated again with the walls' scattering added to the modes' widths. Of the heat in those grains, tunnelling aside, half is carried below 52 cm⁻¹ and nine tenths below 274, and the lowest three branches carry 34%. With tunnelling, the conductivity within such a grain is 1.39 W/(m K) along a, 1.39 along b and 0.36 along c. Tunnelling isn't calculated again for the mean values without four-phonon scattering and with one isotope of each element, but is held at 0.93 W/(m K).", "By the fitted force constants, the lowest optical mode at Γ is 16 cm⁻¹, moving the atoms mostly perpendicular to c, with 32% of its kinetic energy on Zn (23% on Zn1), 30% on N (22% on N1), 26% on S (26% on S2) and 12% on C; and the lowest mode of the waves that double the cell, at q = (1/2, 0, 1/2), is 10 cm⁻¹, moving the atoms mostly perpendicular to c, with 38% of its kinetic energy on Zn (31% on Zn1), 26% on S (24% on S2), 25% on N (23% on N1) and 11% on C. Under 40 cm⁻¹ the fit can be off by tens of cm⁻¹, and can hide a weak instability. A mode can be low because its atoms are heavy, so these shares needn't show which atom is held most loosely.", "At 300 K its phonons are strongly damped. Heat then also shifts their frequencies, which is left out, and can change the value by a third or more. The widths and the four-phonon share may be too high, and the conductivity too low, since the crystal has stiff bonds, with phonons up to 3250 cm⁻¹, and where such bonds swing, as in a molecular ion, this method can overstate four-phonon scattering. Hydrogen's zero-point motion is large, and its effect on the force constants is left out. In our test, r²SCAN gave LiH 1.5 times its measured conductivity, and NaH 3 times a pressed pellet's.", "In its harmonic spectrum, by frozen waves, a mode at Γ or on the zone's boundary is too soft, beside the calculation's noise, to be sure of its frequency or that it's real."]}, "run_times": {"this_property": ["Drawing of randomly displaced supercells: 4 s on 4 vCPUs (AMD EPYC).", "r²SCAN+rVV10 single point, 52 runs: from 7 s (105 atoms, 2 k-points) to 28 s (175 atoms, 4 k-points) on 16 vCPUs, summing to 13 min.", "r²SCAN DFPT permittivity and Born charges with their ground state (35 atoms, 3×3×3 k-mesh, further k-points of its own for the field's response): 29 s on 16 vCPUs (AMD EPYC).", "phono3py and FourPhonon, phonon Boltzmann transport with three-phonon scattering and randomly sampled four-phonon processes, after a fit of force constants to given forces (35 atoms, 135 three-phonon q-points): 4.8 min on 16 vCPUs (AMD EPYC).", "Together these used 5.0 vCPU-hours."]}}